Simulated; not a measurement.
{"step": "Ta(CH3NCH2)* → Ta* + CH3NCH2*", "face": "TaSi₂(10-12)", "about": "Part of a network of reactions for the thermal atomic layer deposition of TaSi2 on itself. The slab was cut from the crystal at rev-vdW-DF2's lattice (a = 4.800, c = 6.586 Å), and is 7.6 Å thick, with its lowest 52% of atoms held and Si outermost. In rev-vdW-DF2 it had the lowest surface energy of 24 endings of 6 low-index faces that aren't polar, each in its smallest cell, at chemical potentials midway between those of the film's equilibria with its two neighbouring solids. In rev-vdW-DF2's tests of this slab with Cl, CO and an adatom, a finer k-mesh than the energies' moved an energy of adsorption by up to 0.009 eV (0.6%), a wider cell (where the site was the same) by 0.01 eV (0.7%), and more held layers by 0.06 eV (3.8%), where the percentages are of those energies' mean size.", "method": "Plane-wave PAW DFT in our DFT code. rev-vdW-DF2 made the structures and vibrations, from starts that learned potentials proposed, and r²SCAN+rVV10, optB88-vdW and RPBE are single points on those structures. optB88-vdW is close kin to rev-vdW-DF2, so their agreement shows little, and RPBE has no dispersion, so it binds large fragments too weakly. A star marks what is adsorbed. Each fragment is alone in its cell on a clean face, where a film that grows is crowded and rough. Energies are electronic, with no zero-point energy unless they say so. The slab is Ta27Si60, with its lowest 45 atoms held, in a cell of 1.53 nm² by 25 Å, with a dipole correction. Its k-mesh is 2×2 shifted for structures and 3×3 shifted for energies, which are extrapolated from a Gaussian smearing of 0.2 eV. Each energy had a search for lower electronic states. rev-vdW-DF2's also tested for a magnet, and the other methods have spin only where it found one. Wavenumbers are with the slab held still, so by the reduced mass the stretch of a bond to one of its atoms is too low, by up to about half where that atom is much the lighter. Reactants and products are each at their lowest found, and apart, from runs that aren't among those timed here. Atoms count as bonded within 1.22 times the sum of their covalent radii plus 0.1 Å, and hollows of different stacking aren't told apart.", "search": "The learned potential PET-MAD began 18 scans and 40 guesses with the bonds half made, and refined the lowest, which it also tried at 24 other places. Another learned potential climbed from 32 copies of the lowest tops. DFT tried 3 of the lowest paths, and a lower one may exist. Moves between sites and conformers are taken to be faster than the step. One calculator jumped between all these structures, which is the likely cause of any warning on its trajectory's energy.", "known_errors": ["Against 15 barriers of small molecules on Ru, Rh, Ir and NiAl, derived from measurements (three are those of functionals that match molecular beams, one of them RPBE), the mean absolute error was 0.41 eV (46% of the mean size) in rev-vdW-DF2, 0.50 (55%) in r²SCAN+rVV10, 0.35 (39%) in optB88-vdW and 0.16 (18%) in RPBE. On average rev-vdW-DF2 put the 7 from the gas 0.56 eV (77%) too low, the 5 splittings on the surface 0.29 eV (31%) too low and the 3 recombinations 0.28 eV (22%) too high. In rev-vdW-DF2, 29 differences between them of over 0.2 eV (0.87 on average) were 58% off, and 86% had the right sign. So rev-vdW-DF2 missed our pass mark (0.2 eV and 25%, with differences under 50% off and 85% right in sign). RPBE met it. Trends between faces are barely tested. No measured case had a halogen, a precursor or a large ligand, or was on Mo or a silicide.", "In all 26 whole reactions that were checked against tabulated enthalpies (of metal halides, carbonyls and RuO₄), all four methods put the way from the gaseous precursor to the film too far uphill, by a mean 1.6 to 1.9 eV a molecule (47% to 57% of the mean size). Their spread doesn't show this error, and how it's shared among the steps is unknown.", "A random 162 steps were searched again on PET-MAD alone, about three times as hard and from another seed. In rev-vdW-DF2 its top was over 0.1 eV lower (about 14% of a typical barrier) in 24, and that much higher in 11. Only 10 of the lower ones were converged saddles that lead to the products, and those were at most 0.5 eV lower.", "As a test of the program alone, VASP made r²SCAN+rVV10 single points on the same structures for 1099 steps of smaller fragments without spin. Its barriers differed from our DFT code's by a mean 0.004 eV (0.6% of their mean size), and by at most 0.03."], "outcome": "The top is a saddle that was converged on DFT's forces, with a negative curvature along its mode. DFT relaxations from its two sides gave the structures before and after it. Those could stop at 0.05 eV/Å, so either may be a shelf and no true minimum.", "top_above_the_reactants_eV": {"rev-vdW-DF2": 1.8, "r²SCAN+rVV10": 1.88, "optB88-vdW": 1.77, "RPBE": 2.1, "range": "0.33 eV, 17% of their mean size (0.11 eV without RPBE)"}, "reaction_energy_eV": {"rev-vdW-DF2": 0.74, "r²SCAN+rVV10": 0.78, "optB88-vdW": 0.75, "RPBE": 1.1, "range": "0.36 eV, 43% of their mean size (0.04 eV without RPBE)", "signs": "agree"}, "rates": {"about": "By transition-state theory, at kT/h over the highest in free energy of the top and the two sides, with no tunnelling, diffusion or count of equivalent paths. Where two fragments meet, a constant is per site, and is to be multiplied by both coverages. The adsorbate's atoms vibrate harmonically on a rigid slab, with imaginary modes and those under 50 cm⁻¹ raised to that, which understates the entropy of what is loosely bound.", "°C": [200, 300, 400], "forward": {"rev-vdW-DF2_zero_point_change_to_the_top_eV": -0.01, "rev-vdW-DF2_prefactor_over_the_top_at_300_°C_per_s": "1.6e+12", "log10_rate_constant_per_s": {"rev-vdW-DF2": [-6.8, -3.5, -1.2], "r²SCAN+rVV10": [-7.7, -4.2, -1.7], "optB88-vdW": [-6.5, -3.2, -0.9], "RPBE": [-10.1, -6.2, -3.4], "range": [3.6, 3.0, 2.5], "range_without_RPBE": [1.2, 1.0, 0.8]}}, "backward": {"rev-vdW-DF2_zero_point_change_to_the_top_eV": -0.04, "rev-vdW-DF2_prefactor_over_the_top_at_300_°C_per_s": "9.8e+12", "log10_rate_constant_per_s": {"rev-vdW-DF2": [2.1, 4.0, 5.4], "r²SCAN+rVV10": [1.7, 3.7, 5.1], "optB88-vdW": [2.5, 4.4, 5.7], "RPBE": [2.6, 4.5, 5.8], "range": [0.9, 0.8, 0.7], "range_without_RPBE": [0.8, 0.7, 0.6]}}}, "in_rev-vdW-DF2": {"apart": {"Ta(CH3NCH2)*": "Ta to 5 Si and 2 Ta; C to 1 Si", "Ta*": "Ta to 5 Si and 2 Ta", "CH3NCH2*": "C to 1 Si; N to 1 Si and 1 Ta"}, "along_the_path": {"before": {"eV_against_the_top_on_the_structures_mesh": -1.18, "parting_Ta1–N5_Å": 2.19, "bonded": "Ta to 5 Si and 2 Ta; C to 1 Si; N to 1 Ta"}, "top": {"eV_against_the_top_on_the_structures_mesh": 0.0, "parting_Ta1–N5_Å": 3.07, "bonded": "Ta to 6 Si and 3 Ta; C to 1 Si; N to 1 Ta"}, "after": {"eV_against_the_top_on_the_structures_mesh": -0.88, "parting_Ta1–N5_Å": 4.33, "bonded": "Ta to 5 Si and 3 Ta; C to 1 Si; N to 1 Ta"}}, "at_the_top": {"bonds_to_the_slab_Å": {"Ta1–Si(s)": [2.33, 2.57, 2.58, 2.76, 3.03, 3.17], "Ta1–Ta(s)": [2.88, 3.58, 3.63], "C2–Si(s)": [1.9], "N5–Ta(s)": [2.14]}, "own_bonds_Å": {"C2–H3": 1.11, "C2–H4": 1.11, "C2–N5": 1.47, "N5–C6": 1.46, "C6–H7": 1.11, "C6–H8": 1.1, "C6–H9": 1.1}, "bader_charge_e": -0.43, "bader_charges_e": {"Ta1": 0.7, "C2": -0.35, "H3": 0.01, "H4": 0.01, "N5": -1.13, "C6": 0.33, "H7": 0.01, "H8": -0.01, "H9": 0.01}, "work_function_eV": {"clean": 4.94, "with_it": 4.45}, "d_band_centre_of_the_bonded_atoms_when_clean_eV": 0.6, "largest_move_of_a_slab_atom_Å": 0.72, "wavenumbers_cm-1": "114i 78 113 146 162 185 200 246 274 420 617 727 902 1062 1076 1111 1123 1194 1381 1405 1420 1435 2828 2871 2891 2923 2990", "structure_Å": "Ta1 0.00 0.00 0.25; C2 -1.23 3.09 1.69; H3 -1.46 4.18 1.79; H4 -1.57 2.60 2.63; N5 0.19 2.83 1.41; C6 1.04 2.99 2.59; H7 1.05 4.05 2.91; H8 0.66 2.38 3.43; H9 2.07 2.70 2.36; Si(s) -0.99 -1.43 -2.41; Si(s) -0.32 1.21 -1.71; Ta(s) 0.85 -3.03 -1.56; Ta(s) -2.69 -0.04 -0.78; Ta(s) 0.66 3.42 -0.59; Si(s) 2.28 -0.99 -0.46; Si(s) -1.35 -2.19 0.09; Si(s) 2.32 1.46 -0.14; Si(s) -2.02 2.27 0.18"}}, "run_times": ["a search for a fragment's poses with the learned potential PET-MAD (96 atoms): 523 s on 16 vCPUs (AMD EPYC).", "a search for a step's saddles with the learned potential PET-MAD (96 atoms): 2,496 s on 16 vCPUs (Intel Xeon).", "rev-vdW-DF2 search for a saddle and its ends in our DFT code, with the learned potential PET-MAD choosing the steps (96 atoms): 1,460 s on 16 vCPUs (AMD EPYC).", "rev-vdW-DF2 relaxation of a slab in our DFT code (87 atoms): 36 s on 16 vCPUs (AMD EPYC).", "rev-vdW-DF2 single point on a slab in our DFT code, with a search for lower electronic states, 3 runs (87 to 96 atoms): 24 to 453 s each on 16 vCPUs (AMD EPYC).", "r²SCAN+rVV10 single point on a slab in our DFT code, with a search for lower electronic states, 2 runs (87 to 96 atoms): 135 to 298 s each on 16 vCPUs (AMD EPYC, Intel Xeon).", "optB88-vdW single point on a slab in our DFT code, with a search for lower electronic states, 2 runs (87 to 96 atoms): 43 to 92 s each on 16 vCPUs (AMD EPYC).", "RPBE single point on a slab in our DFT code, with a search for lower electronic states, 2 runs (87 to 96 atoms): 48 to 169 s each on 16 vCPUs (AMD EPYC, Intel Xeon).", "searches for saddles and their ends with a learned potential, and not DFT (96 atoms): 15 s on one shared H100.", "rev-vdW-DF2 force constants of an adsorbate by finite differences in our DFT code, 2 runs (96 atoms): 485 to 2,569 s each on 16 vCPUs (AMD EPYC, Intel Xeon)."]}